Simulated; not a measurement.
{"formula": "CsK2TcO4", "space_group": "I-42m", "property": "band gap", "method": {"name": "HSE06, without phonons or spin–orbit coupling", "program": "dft", "known_error": "In our one test on a magnet of a 4d or 5d metal HSE06's gap was about 2 eV wider than the measured one, and in 44 magnetic insulators of 3d metals it missed by 0.7 eV on average."}, "notes": ["Whether the gap is direct is judged in the zone of the magnetic cell, which is twice as large as the crystal's primitive cell and folds its bands.", "Excitations within a partly filled d shell can absorb light far below this gap.", "The remaining notes are on the crystal's structure and ground state.", "r²SCAN can choose the wrong magnetic order, or give one to a crystal that really has none."], "values": {"band_gap_eV": 2.61, "gap_type": "direct", "least_direct_gap_eV": 2.61}, "structure": {"cell": {"a": 6.54, "c": 7.87}, "sites": [["Cs", "2a", 0, 0, 0], ["K", "4d", 0, 0.5, 0.25], ["Tc", "2b", 0, 0, 0.5], ["O", "8i", 0.1659, 0.1659, 0.3722]], "relaxed_in": "r²SCAN", "starting_structure": "a calculated one from the Alexandria database"}, "ground_state": {"method": "r²SCAN", "program": "dft", "energy_above_hull_meV_per_atom": 0, "band_gap_eV": 1.42, "magnetic_order": "antiferromagnetic"}, "run_times": {"this_property": ["HSE06 single point (16 atoms, 32 k-points, spin-polarised): 24 s on 16 vCPUs (Intel Xeon)."]}}